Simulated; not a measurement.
{"formula": "PbTe", "space_group": "Fm-3m", "property": "relaxed structure and ground state", "method": {"name": "vdW-DF3-opt2", "program": "VASP 6.6.1", "in_general": "The crystal is relaxed with density functional theory in VASP, a plane-wave PAW code, using vdW-DF3-opt2, a nonlocal van der Waals functional, with spin. DFT starts from a learned potential's guess (PET-MAD or PET-OMat) where that lies near the starting structure, and from the starting structure too where the guess goes far. A few collinear magnetic orders are tried wherever a moment survives, and the relaxation keeps the starting symmetry unless such an order lowers it. All this is at 0 K, for perfectly ordered crystals, without zero-point energy, spin–orbit coupling or a Hubbard U. VASP gives the energies, forces and stresses, and our own optimiser moves the atoms and the cell, with the stress corrected for the finite cutoff.", "caveats": ["Spin–orbit coupling, which is left out, may narrow or close this gap. In our tests on 186 insulators with lead, pooled over methods from PBE and r²SCAN to hybrids and G₀W₀, it took 0.3 eV off the gap in the median, and up to 1.4."]}, "structure": {"cell": {"a": 6.504}, "sites": [["Pb", "4a", 0, 0, 0], ["Te", "4b", 0.5, 0.5, 0.5]], "relaxed_in": "vdW-DF3-opt2", "starting_structure": "a measured one from the Crystallography Open Database", "before_relaxation": {"space_group": "Fm-3m", "cell": {"a": 6.454}, "sites": [["Pb", "4a", 0, 0, 0], ["Te", "4b", 0.5, 0.5, 0.5]]}}, "values": {"volume_Å3_per_atom": 34.4, "density_g_per_cm3": 8.08, "formation_energy_eV_per_atom": -0.385, "band_gap_eV": 0.75, "least_direct_gap_eV": 0.75, "magnetic_order": "none"}, "measured": ["Measured at 298 K: a = 6.454 Å (Noda et al., Acta Crystallographica C, 1987; COD 9011358). The relaxed volume is 2.3% larger."], "notes_on_the_results": {"notes": ["Relaxed PbTe: space group Fm-3m, 2 atoms in the primitive cell, 34.40 Å³ per atom, 8.08 g/cm³", "Neighbours: Pb has 6 Te at 3.25 Å [PbTe₆ octahedron]. Te has 6 Pb at 3.25 Å.", "Formation energy: −0.385 eV per atom, from fcc Pb (space group Fm-3m) and trigonal Te (space group P3_121).", "Magnetism: no moments survive from a start with parallel spins.", "Band gap (vdW-DF3-opt2): 0.75 eV, direct, at L. Spin–orbit coupling, which is left out, may narrow or close this gap. In our tests on 186 insulators with lead, pooled over methods from PBE and r²SCAN to hybrids and G₀W₀, it took 0.3 eV off the gap in the median, and up to 1.4."]}, "run_times": {"this_calculation": ["VASP, vdW-DF3-opt2 single point, 2 runs (2 atoms): 15 s (4×4×4 k-mesh, spin-polarised, light settings) and 16 s (7×7×7 k-mesh) on 16 vCPUs (AMD EPYC).", "The learned potential PET-OMat, finite-difference Hessian to precondition DFT's relaxation (2 atoms): 7 s on 4 vCPUs (AMD EPYC).", "VASP, vdW-DF3-opt2 relaxation (2 atoms, 5×5×5 k-mesh, 3 steps): 32 s on 16 vCPUs (AMD EPYC).", "VASP, vdW-DF3-opt2 single point with band energies (2 atoms, 5×5×5 k-mesh, bands at 61 k-points): 17 s on 16 vCPUs (AMD EPYC).", "Together these used 22 vCPU-minutes."]}}